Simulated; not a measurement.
{"formula": "SrY2S4", "space_group": "Pnma", "property": "effective masses", "method": {"name": "r²SCAN without spin–orbit coupling or phonons, as the bare bands' conductivity masses, averaged over each edge's carriers at 300 K", "program": "The DFT code and BoltzTraP2 26.3.1", "known_error": "In our tests against HSE06 with spin–orbit coupling, r²SCAN's mean masses were 8% off for the electrons of 12 semiconductors and 13% off for the holes of nine, which were mostly too light."}, "notes": ["A carrier's mass is the harmonic mean over directions.", "The distance to the next band is the least at one k-point, among the states within 0.1 eV of the edge.", "The remaining notes are on the crystal's structure and ground state.", "The gap in r²SCAN is typically 20 to 30% too narrow, by our tests."], "values": {"electron_mass_mₑ": 0.58, "electron_masses_by_direction_mₑ": {"along b": 0.34, "along c": 0.72, "along a": 1.2}, "electron_density_of_states_mass_mₑ": 0.64, "effective_density_of_conduction_states_at_300_K_per_cm3": 1.3e+19, "conduction_bottom_at": "Γ", "distance_to_the_next_conduction_band_eV": 0.24, "hole_mass_mₑ": 1.0, "hole_masses_by_direction_mₑ": {"along a": 0.51, "along c": 1.6, "along b": 2.6}, "hole_density_of_states_mass_mₑ": 1.4, "effective_density_of_valence_states_at_300_K_per_cm3": 4.4e+19, "valence_top_at": "Γ", "distance_to_the_next_valence_band_eV": 0.02}, "structure": {"cell": {"a": 12.039, "b": 3.992, "c": 14.347}, "sites": [["Sr", "4c", 0.2419, 0.25, 0.162], ["Y", "4c", 0.0666, 0.25, 0.3894], ["Y", "4c", 0.0817, 0.25, 0.8994], ["S", "4c", 0.0866, 0.25, 0.578], ["S", "4c", 0.2933, 0.25, 0.8257], ["S", "4c", 0.3707, 0.25, 0.5275], ["S", "4c", 0.4763, 0.25, 0.2842]], "relaxed_in": "r²SCAN", "starting_structure": "a calculated one from the Materials Project"}, "ground_state": {"method": "r²SCAN", "program": "dft", "energy_above_hull_meV_per_atom": 0, "magnetic_order": "none"}, "run_times": {"this_property": ["r²SCAN single point with band energies, 6 runs (28 atoms, 12 k-points): from 13 s (bands at 24 k-points) to 2.9 min (bands at 320 k-points) on 16 vCPUs, summing to 6.8 min.", "r²SCAN single point with band energies (28 atoms, 12 k-points, bands at 1 k-point): 14 s on 4 vCPUs (AMD EPYC).", "BoltzTraP2, band interpolation and Boltzmann transport (28 atoms, 11 bands, 471 irreducible k-points): 11 s on 4 vCPUs (AMD EPYC).", "Together these used 1.8 vCPU-hours."]}}